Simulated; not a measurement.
{"formula": "NaInMo2O8", "space_group": "P-1", "property": "Bader charges", "method": {"name": "r²SCAN, with Bader's analysis of the density", "program": "our DFT code", "known_error": "In our tests on over 100 crystals, our DFT code's and VASP's mean charges of an element differed by 0.01 e in the median, and by about 0.3 e at most, in perchlorates, where our DFT code's match a calculation with all the electrons."}, "notes": ["Sites are numbered by element in the order of the structure's list, and are given only where an element's atoms differ by 0.05 e or more.", "A Bader charge is not an oxidation state: in a salt it's usually smaller, and in an alloy it also counts how the atoms share the space.", "Our own script averages the atoms' charges, and gives any maximum of the density on a bond between two like atoms of a non-metal or metalloid to those atoms.", "The remaining notes are on the crystal's structure and ground state.", "In a wide-gap oxide of Ti, V, Nb, Ta, Mo or W, the gap in r²SCAN is typically 0 to 15% below the measured edge of absorption, by our tests."], "values": {"mean_charges_e": {"Na": 0.91, "In": 2.1, "Mo": 2.75, "O": -1.06}, "charges_of_unlike_sites_e": {"O1": -1.12, "O2": -0.98, "O3": -0.94, "O4": -1.09, "O5": -1.08, "O6": -1.09, "O7": -1.09, "O8": -1.1, "O9": -1.12, "O10": -1.09, "O11": -1.12, "O12": -1.06, "O13": -1.1, "O14": -0.94, "O15": -1.14, "O16": -0.93}, "mean_basin_volumes_Å3": {"Na": 9.1, "In": 11.5, "Mo": 11.2, "O": 18.0}}, "structure": {"cell": {"a": 7.142, "b": 7.149, "c": 15, "alpha": 91.97, "beta": 92.95, "gamma": 99.13}, "sites": [["Na", "2i", 0.0225, 0.1698, 0.3618], ["Na", "2i", 0.4549, 0.813, 0.8683], ["In", "2i", 0.1733, 0.8083, 0.114], ["In", "2i", 0.3128, 0.2173, 0.5849], ["Mo", "2i", 0.0233, 0.2628, 0.1174], ["Mo", "2i", 0.1612, 0.7282, 0.3616], ["Mo", "2i", 0.3413, 0.2747, 0.8451], ["Mo", "2i", 0.4566, 0.7459, 0.6124], ["O", "2i", 0.0097, 0.1662, 0.5778], ["O", "2i", 0.0972, 0.7957, 0.788], ["O", "2i", 0.0862, 0.4896, 0.3461], ["O", "2i", 0.1229, 0.1796, 0.8899], ["O", "2i", 0.1297, 0.5053, 0.1245], ["O", "2i", 0.1551, 0.777, 0.9721], ["O", "2i", 0.1837, 0.8372, 0.2572], ["O", "2i", 0.203, 0.1165, 0.105], ["O", "2i", 0.298, 0.9172, 0.6027], ["O", "2i", 0.318, 0.2653, 0.7269], ["O", "2i", 0.3238, 0.1892, 0.4419], ["O", "2i", 0.3361, 0.518, 0.5759], ["O", "2i", 0.3867, 0.7652, 0.4214], ["O", "2i", 0.4016, 0.5045, 0.8845], ["O", "2i", 0.4766, 0.8573, 0.1171], ["O", "2i", 0.4749, 0.2607, 0.277]], "relaxed_in": "r²SCAN", "starting_structure": "a calculated one from the Materials Project"}, "ground_state": {"method": "r²SCAN", "program": "our DFT code", "energy_above_hull_meV_per_atom": 0, "magnetic_order": "none"}, "run_times": {"this_property": ["Our DFT code, r²SCAN single point with Bader charges (48 atoms, 60 k-points): 47 s on 16 vCPUs (AMD EPYC)."]}}